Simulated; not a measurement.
{"fragment": "CH3OH", "formula": "CH4O", "face": "CoSi₂(110)", "about": "Part of a network of reactions for the thermal atomic layer deposition of CoSi2 on itself. The slab was cut from the crystal at rev-vdW-DF2's lattice (a = 5.349 Å), and is 7.6 Å thick, with its lowest 60% of atoms held and Co and Si outermost. In rev-vdW-DF2 its surface energy is 16% above that of the lowest face that was tried, (111), at chemical potentials midway between those of the film's equilibria with its two neighbouring solids. In rev-vdW-DF2's tests of this slab with Cl, CO and an adatom, a finer k-mesh than the energies' moved an energy of adsorption by up to 0.03 eV (1.8%), a wider cell (where the site was the same) by 0.02 eV (1.3%), and more held layers by 0.03 eV (1.8%), where the percentages are of those energies' mean size.", "method": "Plane-wave PAW DFT. rev-vdW-DF2 made the structures and vibrations, from starts that learned potentials proposed, and r²SCAN+rVV10, optB88-vdW and RPBE are single points on those structures. optB88-vdW is close kin to rev-vdW-DF2, so their agreement shows little, and RPBE has no dispersion, so it binds large fragments too weakly. A star marks what is adsorbed. Each fragment is alone in its cell on a clean face, where a film that grows is crowded and rough. Energies are electronic, with no zero-point energy unless they say so. The slab is Co30Si60, with its lowest 54 atoms held, in a cell of 1.21 nm² by 25 Å, with a dipole correction. Its k-mesh is 2×2 shifted for structures and 3×3 shifted for energies, which are extrapolated from a Gaussian smearing of 0.2 eV. Each energy had a search for lower electronic states. rev-vdW-DF2's also tested for a magnet, and the other methods have spin only where it found one. Free molecules and solids were relaxed in rev-vdW-DF2 too, in cells and meshes of their own, and each method has one cutoff for them and the slab. Atoms count as bonded within 1.22 times the sum of their covalent radii plus 0.1 Å, and hollows of different stacking aren't told apart. Wavenumbers are with the slab held still, so by the reduced mass the stretch of a bond to one of its atoms is too low, by up to about half where that atom is much the lighter.", "search": "The learned potential PET-MAD relaxed 40 starts, which were made by docking it at random sites. It then tried 16 changes to the lowest. Another learned potential relaxed 96 more starts. DFT relaxed 5 of the proposed structures.", "known_errors": ["Against 9 binding energies of H, O and small molecules on Ru, Rh and Ir, derived from measurements, the mean absolute error was 0.33 eV (29% of the mean size) in rev-vdW-DF2, 0.49 (43%) in r²SCAN+rVV10, 0.33 (29%) in optB88-vdW and 0.29 (25%) in RPBE. In rev-vdW-DF2, all of them were too strong. RPBE's error is mostly that of NH₃ and two alkanes, which it binds too weakly or not at all. In rev-vdW-DF2, 7 differences between them of over 0.2 eV (0.61 on average) were 25% off, and 100% had the right sign. So rev-vdW-DF2 missed our pass mark (0.2 eV and 25%, with differences under 50% off and 85% right in sign). Trends between faces are barely tested. No measured case had a halogen, a precursor or a large ligand, or was on Mo or a compound.", "A random 75 early fragments were searched again, about three times as hard and from another seed. In rev-vdW-DF2 that found a state over 0.1 eV lower (3% of a mean formation energy) in 6 of them, by at most 0.8 eV. The larger ones among them had had about 50 to 65 starts on PET-MAD, where later ones have 112."], "adsorption_energy_eV": {"reaction": "CH3OH(g) → CH3OH*", "rev-vdW-DF2": -0.66, "r²SCAN+rVV10": -0.79, "optB88-vdW": -0.72, "RPBE": -0.18, "range": "0.61 eV, 104% of their mean size (0.13 eV without RPBE)", "signs": "agree"}, "formation_energy_eV": {"reaction": "CH4(g) + H2O(g) → CH3OH* + H2(g)", "rev-vdW-DF2": 0.51, "r²SCAN+rVV10": 0.49, "optB88-vdW": 0.43, "RPBE": 1.11, "range": "0.68 eV, 107% of their mean size (0.08 eV without RPBE)", "signs": "agree"}, "desorption": {"about": "Whole, by detailed balance with an ideal gas, assuming that every collision sticks with no barrier, on 15 sites a nm². It may react sooner. The adsorbate's atoms vibrate harmonically on a rigid slab, with imaginary modes and those under 50 cm⁻¹ raised to that, which understates the entropy of what is loosely bound.", "°C": [200, 300, 400], "rev-vdW-DF2_zero_point_change_on_adsorbing_eV": 0.06, "free_energy_of_adsorption_at_10_Pa_eV": {"rev-vdW-DF2": [0.53, 0.77, 1.0], "r²SCAN+rVV10": [0.41, 0.64, 0.88], "optB88-vdW": [0.48, 0.72, 0.95]}, "log10_rate_constant_per_s": {"rev-vdW-DF2": [9.8, 10.9, 11.5], "r²SCAN+rVV10": [8.5, 9.8, 10.6], "optB88-vdW": [9.3, 10.4, 11.2], "range": [1.3, 1.1, 0.9]}, "unbound_at_this_structure_or_too_weakly_bound_for_a_rate_in": ["RPBE"]}, "in_rev-vdW-DF2": {"bonded": "O to 1 Co", "bonds_to_the_slab_Å": {"O5–Co(s)": [2.12]}, "own_bonds_Å": {"C1–H2": 1.1, "C1–H3": 1.1, "C1–H4": 1.1, "C1–O5": 1.45, "O5–H6": 0.98}, "bader_charge_e": 0.03, "bader_charges_e": {"C1": 0.45, "H2": 0.02, "H3": 0.04, "H4": 0.02, "O5": -1.07, "H6": 0.56}, "work_function_eV": {"clean": 5.09, "with_it": 4.4}, "d_band_centre_of_the_bonded_atoms_when_clean_eV": -1.17, "largest_move_of_a_slab_atom_Å": 0.15, "wavenumbers_cm-1": "54 76 98 167 184 262 479 966 1045 1130 1306 1415 1435 1443 2930 3008 3048 3598", "poses_and_their_eV_above_it_on_the_structures_mesh": [["O to 1 Co", 0.0], ["O to 1 Si", 0.14]], "structure_Å": "C1 0.00 0.00 3.11; H2 -0.22 -0.22 4.16; H3 0.97 -0.43 2.83; H4 0.02 1.09 2.93; O5 -0.99 -0.64 2.27; H6 -1.88 -0.30 2.50; Co(s) -0.87 -0.57 0.15"}, "run_times": ["a search for a fragment's poses with the learned potential PET-MAD (96 atoms): 267 s on 16 vCPUs (AMD EPYC).", "relaxations with a learned potential, and not DFT (96 atoms): 26 s on one shared H100.", "rev-vdW-DF2 relaxation of a slab, 6 runs (90 to 96 atoms): 25 to 384 s each on 16 vCPUs (AMD EPYC, Intel Xeon).", "rev-vdW-DF2 single point on a slab, with a search for lower electronic states, 3 runs (90 to 96 atoms): 59 to 752 s each on 16 vCPUs (AMD EPYC, Intel Xeon).", "r²SCAN+rVV10 single point on a slab, with a search for lower electronic states, 2 runs (90 to 96 atoms): 132 to 457 s each on 16 vCPUs (AMD EPYC, Intel Xeon).", "optB88-vdW single point on a slab, with a search for lower electronic states, 2 runs (90 to 96 atoms): 74 to 154 s each on 16 vCPUs (AMD EPYC, Intel Xeon).", "RPBE single point on a slab, with a search for lower electronic states, 2 runs (90 to 96 atoms): 38 to 85 s each on 16 vCPUs (AMD EPYC, Intel Xeon).", "rev-vdW-DF2 force constants of an adsorbate by finite differences in the DFT code (96 atoms): 1,704 s on 16 vCPUs (Intel Xeon)."]}